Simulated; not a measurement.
{"formula": "Zr2Ni2As3", "space_group": "C2/m", "property": "Bader charges", "method": {"name": "r²SCAN, with Bader's analysis of the density", "program": "our DFT code", "known_error": "In our tests on over 100 crystals, our DFT code's and VASP's mean charges of an element differed by 0.01 e in the median, and by about 0.3 e at most, in perchlorates, where our DFT code's match a calculation with all the electrons."}, "notes": ["Sites are numbered by element in the order of the structure's list, and are given only where an element's atoms differ by 0.05 e or more.", "A Bader charge is not an oxidation state: in a salt it's usually smaller, and in an alloy it also counts how the atoms share the space.", "Our own script averages the atoms' charges, and gives any maximum of the density on a bond between two like atoms of a non-metal or metalloid to those atoms.", "Electrons between the atoms, as in an electride, count as an atom's unless the density has a maximum there."], "structure": {"cell": {"a": 13.812, "b": 3.777, "c": 10.681, "beta": 122.97}, "sites": [["Zr", "4i", 0.0905, 0, 0.4399], ["Zr", "4i", 0.241, 0, 0.8485], ["Ni", "4i", 0.0953, 0, 0.1748], ["Ni", "4i", 0.4507, 0, 0.1857], ["As", "4i", 0.1054, 0, 0.9651], ["As", "4i", 0.3321, 0, 0.6753], ["As", "4i", 0.398, 0, 0.3572]], "relaxed_in": "r²SCAN", "starting_structure": "a calculated one from the Alexandria database"}, "values": {"mean_charges_e": {"Zr": 1.65, "Ni": -0.08, "As": -1.04}, "charges_of_unlike_sites_e": {"Ni1": -0.04, "Ni2": -0.12, "As1": -0.91, "As2": -1.0, "As3": -1.22}, "mean_basin_volumes_Å3": {"Zr": 14.0, "Ni": 12.8, "As": 21.1}}, "ground_state": {"method": "r²SCAN", "program": "our DFT code", "energy_above_hull_meV_per_atom": 37, "magnetic_order": "none"}, "run_times": {"this_property": ["Our DFT code, r²SCAN single point with Bader charges (14 atoms, 432 k-points): 26 s on 16 vCPUs (AMD EPYC)."]}}